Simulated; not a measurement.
{"material": "W on 3C-SiC(110)", "family": "contacts to silicon carbide", "design": {"semiconductor": "3C-SiC", "face": "(110)", "contact": "W"}, "name": "W on 3C-SiC(110)", "semiconductor": "3C-SiC", "semiconductor_face": "(110)", "contact": "W", "contact_structure": "bcc", "contact_space_group": "Im-3m", "spin": "none, so any magnetic order is left out", "terminating_element": null, "segregated_element": null, "method": "Periodic cells of alternating semiconductor and contact, each with two interfaces and its own orientation of the contact, which takes the strain. The learned potential PET-MAD chose each cell's endings and arrangement. Our DFT code then relaxed all but the semiconductor's middle in r²SCAN (PAW, 480 eV). A barrier joins r²SCAN's Fermi level to the bulk's HSE06 band edges through the electrostatic potential in that middle, with spin–orbit coupling in the valence edge. It and the interface energy are means of the cell's two interfaces. The interface energy is against the bulk semiconductor and the strained contact, whose strain energy is the learned potential's, at the chemical potentials given, which are in the middle of any range that is left free, and against the pure element for any added atoms. That with no reservoir has each cell at the potentials that favour it least, of those that the two crystals allow. A relaxation has settled once its forces are under 0.12 eV/Å and the next step promises under 0.03 eV, or once they are under 0.35 eV/Å and two steps have gained under 0.03 eV.", "check_against_measurements": {"summary": "This method failed its comparison with measurements on such contacts. Against 8 published barriers of cleanly laid or reacted contacts on bare 6H-SiC, it was 0.39 eV off (root mean square), and 0.18 eV too high on average. Seven more, on oxygen-covered 3C-SiC, were 0.71 eV too low. Over all 15, the difference between two contacts was 0.51 eV off, which is worse than the 0.41 eV of predicting none, and had the right sign in only 12 of 23 pairs that differ by 0.2 eV or more. Most compounds, and interface energies, are unchecked. The calculated gaps are 0.11 to 0.14 eV under the measured ones in Hara's thesis (Kyoto University). So these values are this method's, and aren't known to be a real contact's.", "properties": {}}, "notes": ["with one cell, the barrier is that of the arrangement found, and another search could give a different one", "every interface is clean and at 0 K; the search lets the outer 3 to 4 Å of each crystal mix, which for a reactive metal can take up most or all of the contact, as that may be only 11 Å thick", "the search is short and can miss the lowest arrangement, and the barriers have no image lowering or band bending", "the k-mesh is shifted to leave out the zone's centre, so states at a band's very edge aren't sampled; a negative barrier means that the Fermi level lies in the band, and its size is rough", "VASP supplied the band edges' small steps from the k-mesh to the true extrema, and the spin–orbit shift"], "electron_barrier_eV": 0.12, "hole_barrier_eV": 2.11, "hse06_band_gap_eV": 2.22, "interface_energy_J_per_m2": 2.74, "interface_energy_with_no_reservoir_J_per_m2": 2.74, "values_are": "means over the cells", "cells_without_a_result": 0, "barrier_standard_error_eV": 0.27, "barrier_standard_error_is": "from the 0.27 eV by which such a contact's cells usually scatter", "chemical_potentials_against_the_elements_eV": {"Si": -0.36, "C": -0.36, "W": 0.0}, "cells": [{"contact_face": "(110)", "contact_strains_percent": [-2.9, -2.9], "area_angstrom2": 26.8, "formula": "C28Si28W24", "electron_barrier_eV": 0.12, "hole_barrier_eV": 2.11, "interface_energy_J_per_m2": 2.74, "k_mesh": [6, 6, 1], "largest_force_eV_per_angstrom": 0.042, "relaxation_settled": true, "thickest_mixed_layer_angstrom": 0.0, "contact_atoms": 24, "contact_atoms_over_3.6_angstrom_from_the_semiconductors": 16, "structure_from_the_learned_potential": {"lattice_angstrom": [[3.079, 4.354, 0.0], [-3.079, 4.354, 0.0], [-0.004, 2.181, 35.378]], "species": ["W", "W", "W", "W", "W", "W", "W", "W", "C", "C", "Si", "Si", "Si", "Si", "C", "C", "C", "C", "Si", "Si", "Si", "C", "Si", "C", "Si", "C", "Si", "C", "Si", "C", "Si", "C", "Si", "C", "Si", "C", "Si", "C", "Si", "C", "Si", "C", "Si", "C", "Si", "C", "Si", "C", "Si", "C", "Si", "C", "Si", "Si", "C", "C", "C", "C", "Si", "Si", "Si", "Si", "C", "C", "W", "W", "W", "W", "W", "W", "W", "W", "W", "W", "W", "W", "W", "W", "W", "W"], "cartesian_positions_angstrom": [[0.0, -0.017, -14.256], [0.0, 4.336, -14.256], [-1.538, 2.157, -14.243], [1.541, 2.157, -14.243], [-1.544, 4.349, -12.061], [1.534, 4.349, -12.061], [-0.011, 2.242, -11.856], [-0.011, 6.596, -11.856], [-1.536, 5.469, -10.048], [1.542, 5.469, -10.048], [0.001, 8.666, -9.975], [0.001, 4.312, -9.975], [-1.539, 2.167, -8.491], [1.539, 2.167, -8.491], [0.0, 7.6, -8.447], [0.001, 3.247, -8.446], [1.54, 5.438, -6.946], [-1.538, 5.438, -6.945], [0.001, -0.001, -6.913], [0.001, 4.352, -6.912], [-1.538, 6.529, -5.387], [0.002, 7.617, -5.39], [-1.539, 2.175, -5.388], [0.001, 3.262, -5.389], [-3.079, 4.354, -3.848], [-1.539, 5.442, -3.848], [0.0, 4.354, -3.848], [1.539, 5.442, -3.848], [-1.539, 6.531, -2.309], [0.0, 7.619, -2.309], [-1.539, 2.177, -2.309], [0.0, 3.265, -2.309], [-3.079, 4.354, -0.77], [-1.539, 5.442, -0.77], [0.0, 4.354, -0.77], [1.539, 5.442, -0.77], [-1.539, 6.531, 0.77], [0.0, 7.619, 0.77], [-1.539, 2.177, 0.77], [0.0, 3.265, 0.77], [-3.079, 4.354, 2.309], [-1.539, 5.442, 2.309], [0.0, 4.354, 2.309], [1.539, 5.442, 2.309], [-1.539, 6.531, 3.848], [0.0, 7.619, 3.848], [-1.539, 2.177, 3.848], [0.0, 3.265, 3.848], [-3.079, 4.352, 5.388], [-1.54, 5.438, 5.388], [-0.0, 4.352, 5.388], [1.539, 5.439, 5.389], [1.539, 2.174, 6.912], [-1.539, 2.174, 6.913], [-0.0, 3.259, 6.944], [-0.0, 7.613, 6.944], [1.539, 5.421, 8.445], [-1.54, 5.421, 8.444], [-0.0, -0.012, 8.49], [-0.001, 4.342, 8.49], [1.541, 6.486, 9.975], [-1.538, 6.486, 9.975], [0.001, 3.29, 10.048], [0.001, 7.644, 10.048], [-1.533, 4.418, 11.859], [1.546, 4.418, 11.859], [0.002, 2.174, 12.064], [0.002, 6.528, 12.064], [0.001, 4.336, 14.244], [-3.077, 4.336, 14.244], [-1.539, 6.515, 14.26], [-1.539, 2.161, 14.26], [-0.002, 6.512, 16.55], [-1.541, 4.335, 16.54], [1.538, 4.335, 16.54], [-0.002, 2.158, 16.55], [-1.543, 6.513, 18.832], [-3.082, 4.336, 18.842], [-0.003, 4.336, 18.842], [-1.543, 2.159, 18.832]]}, "structure_relaxed_in_r2scan": {"lattice_angstrom": [[3.079, 4.354, 0.0], [-3.079, 4.354, 0.0], [-0.0, 2.152, 35.36]], "species": ["W", "W", "W", "W", "W", "W", "W", "W", "C", "C", "Si", "Si", "Si", "Si", "C", "C", "C", "C", "Si", "Si", "Si", "C", "Si", "C", "Si", "C", "Si", "C", "Si", "C", "Si", "C", "Si", "C", "Si", "C", "Si", "C", "Si", "C", "Si", "C", "Si", "C", "Si", "C", "Si", "C", "Si", "C", "Si", "C", "Si", "Si", "C", "C", "C", "C", "Si", "Si", "Si", "Si", "C", "C", "W", "W", "W", "W", "W", "W", "W", "W", "W", "W", "W", "W", "W", "W", "W", "W"], "cartesian_positions_angstrom": [[0.0, 0.062, -14.256], [0.0, 4.416, -14.256], [-1.539, 2.24, -14.23], [1.539, 2.24, -14.23], [-1.539, 4.447, -12.04], [1.54, 4.447, -12.04], [-0.0, 2.319, -11.9], [-0.0, 6.672, -11.9], [-1.54, 5.463, -10.032], [1.538, 5.463, -10.032], [-0.001, 8.682, -9.961], [-0.001, 4.328, -9.961], [-1.54, 2.165, -8.492], [1.539, 2.164, -8.492], [-0.0, 7.594, -8.442], [-0.0, 3.24, -8.442], [1.54, 5.436, -6.94], [-1.538, 5.437, -6.939], [0.001, -0.002, -6.917], [0.001, 4.352, -6.917], [-1.539, 6.528, -5.391], [0.001, 7.615, -5.384], [-1.538, 2.173, -5.392], [0.0, 3.262, -5.384], [-3.079, 4.354, -3.848], [-1.539, 5.442, -3.848], [0.0, 4.354, -3.848], [1.539, 5.442, -3.848], [-1.539, 6.531, -2.309], [0.0, 7.619, -2.309], [-1.539, 2.177, -2.309], [0.0, 3.265, -2.309], [-3.079, 4.354, -0.77], [-1.539, 5.442, -0.77], [0.0, 4.354, -0.77], [1.539, 5.442, -0.77], [-1.539, 6.531, 0.77], [0.0, 7.619, 0.77], [-1.539, 2.177, 0.77], [0.0, 3.265, 0.77], [-3.079, 4.354, 2.309], [-1.539, 5.442, 2.309], [0.0, 4.354, 2.309], [1.539, 5.442, 2.309], [-1.539, 6.531, 3.848], [0.0, 7.619, 3.848], [-1.539, 2.177, 3.848], [0.0, 3.265, 3.848], [-3.078, 4.349, 5.392], [-1.539, 5.438, 5.384], [-0.0, 4.349, 5.392], [1.539, 5.438, 5.384], [1.539, 2.172, 6.918], [-1.539, 2.172, 6.918], [-0.0, 3.258, 6.94], [-0.0, 7.61, 6.939], [1.539, 5.413, 8.443], [-1.539, 5.413, 8.443], [-0.0, -0.017, 8.493], [0.0, 4.338, 8.493], [1.539, 6.499, 9.962], [-1.54, 6.499, 9.962], [-0.0, 3.283, 10.035], [-0.0, 7.636, 10.035], [-1.539, 4.481, 11.897], [1.54, 4.481, 11.897], [-0.0, 2.255, 12.04], [-0.0, 6.608, 12.04], [-0.0, 4.398, 14.229], [-3.079, 4.398, 14.229], [-1.54, 6.573, 14.255], [-1.54, 2.219, 14.255], [-0.0, 6.566, 16.542], [-1.539, 4.388, 16.532], [1.539, 4.388, 16.532], [-0.0, 2.213, 16.542], [-1.54, 6.564, 18.817], [-3.079, 4.386, 18.827], [-0.0, 4.386, 18.827], [-1.54, 2.211, 18.817]]}}], "run_times": ["structure search with the learned potential PET-MAD, 2 runs (80 to 132 atoms): 505 to 514 s each on 16 vCPUs (AMD EPYC).", "r²SCAN relaxation in our DFT code (80 atoms): 95 s on 16 vCPUs (AMD EPYC).", "r²SCAN single point in our DFT code (80 atoms): 164 s on 16 vCPUs (AMD EPYC)."]}